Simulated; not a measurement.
{"property": "XPS core-level shifts at a defect", "host": "β-Ga₂O₃", "formula": "Ga2O3", "space_group": "C2/m", "defect": "F on a site of O next to Mg on a site of Ga", "symbol": "F_O–Mg_Ga(0)", "charge": 0, "series": ["Core-level shifts of F in β-Ga₂O₃", "Core-level shifts of Mg in β-Ga₂O₃", "Core-level shifts of the host's atoms around a guest on a site of O next to Mg on a site of Ga in β-Ga₂O₃"], "method": "Every value is calculated by DFT, and not measured, in the plane-wave PAW program VASP 6.6.1. The cell has 170 sites, on a lattice from r²SCAN in our DFT code, with one mean-value k-point, a cutoff of 410 eV, a finer grid for the density than usual and the PAW files F, Ga_d_GW, Mg_GW and O. The start is the lowest state of this charge in an earlier search of many sites, shapes and spins, in r²SCAN and HSE06. Its relaxation is in the meta-GGA r²SCAN, as a closed shell. That state's bonds, charges and core levels are used to choose at most three atoms, within 5.5 Å of the defect. On that structure, r²SCAN, the screened hybrid HSE06 and the GGA PBEsol give each one's binding energy as the difference of two total energies (ΔSCF), without and with a whole core hole. Its electron leaves the cell, the valence electrons relax, and the atoms and the other core electrons are held. The hole has no spin, and there is no spin–orbit coupling. Such an energy holds a constant of the PAW file, so only its shift is given, from a reference in the same supercell. Our own code aligns each cell with the perfect one by its far atoms' core levels, and takes out the potential of a charged defect's images, as Kumagai and Oba's point charges (Phys. Rev. B 89, 195205) in the crystal's calculated static permittivity. Bader charges are from critic2, with the smooth valence density summed in the whole density's basins, so they can differ from all-electron ones. The warm-ups start from neutral atoms' density, which in a charged cell draws a harmless warning from VASP's mixer (BRMIX).", "definitions": "A positive shift is to a higher binding energy. It's that between two peaks of one sample, with one Fermi level, in the limit of few defects. A defect that moves the Fermi level also moves all the peaks together, which isn't counted. A charged defect's own potential is counted, with no screening by free carriers or by a nearby defect of the other sign. The initial-state part is from the Kohn–Sham core level in the ground state, and the screening part is the rest, which is negative where the electrons screen the hole better than at the reference. The final state is the one that an SCF with a closed shell reached, and there are no satellites, widths or intensities. Few atoms lie beside a dilute defect, so a shift doesn't show that its peak could be seen. A small v is a vacancy.", "lab_check": "This method missed its lab check, whose mark was a mean miss of 25%. On 36 shifts of a host's atom with one or two known bonds changed, r²SCAN's mean miss was 0.63 eV, or 56% of the measured shifts' mean size (59% in HSE06 and 52% in PBEsol). Of the 34 that were measured at 0.3 eV or more, it gave 33 the right sign and 1 almost no shift, but it gave the smaller shift of Si–H in silicon the wrong sign. All are lines of O, C, Si, Ge or As, so no metal's line was checked, and none was measured at a lone defect in a bulk crystal. They are of the same bond at a surface, at an interface or in a film, where its strain, screening and charge differ. Our shift was too large in 13 of the 14 where our defect was charged (mostly O–H), and too small in 15 of the 22 where it was neutral. On 6 shifts between two forms of a guest, mostly in heavily doped or implanted samples, r²SCAN's mean miss was 2.55 eV (89%), with every sign right. Most of that miss is from two shifts in SiO₂ between forms of opposite charge, which it made about 2.5 times too large.", "known_error": "In our tests in r²SCAN, a cell about twice as large moved 35 shifts at 16 charged defects by a mean 0.02 eV (1.5% of their mean size) and at most 0.08, and 12 shifts at 6 neutral ones by a mean 0.04 eV (6%) and at most 0.15, at a deep defect in silicon. A cutoff of 600 eV with harder PAW files for the light elements moved 20 shifts by a mean 0.01 eV (0.7%). Like atoms' core levels in the perfect cells differ by up to 0.04 eV, and mostly by under 0.01, so a shift of under 0.1 eV means little. Searching 61 defects again, with three times the random moves, found a lower state at 7 of their 183 stable charges (4%).", "notes": ["In our test on one pair of gas molecules, the frozen core of this PAW file for Mg made the Mg 2p shift 13% larger than all-electron ΔSCF's in PySCF."], "lines": [{"line": "F 1s", "atom": "F1", "which": "the defect's own F", "neighbours_in_r²SCAN": "2 Ga at 1.91 to 2.17 Å and 1 Mg at 2.11 Å", "Bader_charge_in_r²SCAN_e": -0.81, "against": "the line of F_O(+1) in the same crystal", "shift_eV": {"r²SCAN": -0.28, "HSE06": -0.3, "PBEsol": -0.25}, "agreement_between_methods": "The three methods agree on the sign. They span 0.05 eV, or 18% of their mean size.", "parts_in_r²SCAN_eV": {"initial_state": -0.49, "screening": 0.21}, "alignment_and_images_included_in_r²SCAN_eV": -0.32, "reference_sites_in_r²SCAN": [{"neighbours": "3 Ga at 1.93 to 2.18 Å", "Bader_charge_e": -0.79}]}, {"line": "Mg 2p", "atom": "Mg2", "which": "the defect's own Mg", "neighbours_in_r²SCAN": "5 O at 1.97 to 2.11 Å and 1 F at 2.11 Å", "Bader_charge_in_r²SCAN_e": 1.69, "against": "the line of Mg_Ga(-1) in the same crystal", "shift_eV": {"r²SCAN": 0.78, "HSE06": 0.81, "PBEsol": 0.76}, "agreement_between_methods": "The three methods agree on the sign. They span 0.05 eV, or 6% of their mean size.", "parts_in_r²SCAN_eV": {"initial_state": 0.73, "screening": 0.05}, "alignment_and_images_included_in_r²SCAN_eV": 0.3, "reference_sites_in_r²SCAN": [{"neighbours": "6 O at 1.99 to 2.14 Å", "Bader_charge_e": 1.69}]}, {"line": "O 1s", "atom": "O5", "which": "the O whose bonds the defect changes most, or one of several such, which is on or near a site of its own, 2.0 Å from the nearest part of the defect", "neighbours_in_r²SCAN": "2 Ga at 1.80 to 1.91 Å and 1 Mg at 2.00 Å", "Bader_charge_in_r²SCAN_e": -1.35, "against": "the line of O on the same kind of site in the perfect crystal", "shift_eV": {"r²SCAN": -0.56, "HSE06": -0.58, "PBEsol": -0.54}, "shift_from_the_mean_line_of_all_its_sites_eV": {"r²SCAN": -0.78, "HSE06": -0.81, "PBEsol": -0.76}, "agreement_between_methods": "The three methods agree on the sign. They span 0.04 eV, or 7% of their mean size.", "parts_in_r²SCAN_eV": {"initial_state": -0.7, "screening": 0.14}, "alignment_and_images_included_in_r²SCAN_eV": -0.03, "reference_sites_in_r²SCAN": [{"share": 0.33, "neighbours": "4 Ga at 1.87 to 2.08 Å", "Bader_charge_e": -1.31, "shift_from_the_mean_eV": 0.1}, {"share": 0.33, "neighbours": "3 Ga at 1.84 to 1.94 Å", "Bader_charge_e": -1.3, "shift_from_the_mean_eV": 0.12}, {"is_this_atom's": true, "share": 0.33, "neighbours": "3 Ga at 1.84 to 1.94 Å", "Bader_charge_e": -1.3, "shift_from_the_mean_eV": -0.22}]}], "structure_in_r²SCAN": {"shape": "One F lies on a 3-fold site of O, with 2 Ga at 1.91 to 2.17 Å and 1 Mg at 2.11 Å. One Mg lies on a 6-fold site of Ga, with 5 O at 1.97 to 2.11 Å and 1 F at 2.11 Å. Those two atoms are 2.11 Å apart. The site of O that holds F is of kind 3 of 3, which has 3 Ga at 1.84 to 1.94 Å in the perfect crystal. The site of Ga that holds Mg is of kind 2 of 2, which has 6 O at 1.94 to 2.07 Å in the perfect crystal.", "largest_force_eV_per_Å": 0.02, "triplet_above_the_closed_shell_at_this_structure_and_k_point_eV": 3.59, "nearest_and_most_shifted_atoms": {"columns": "atom, x, y and z (Å from the defect's middle), Bader charge (e), and initial-state shift (eV; F 1s, Ga 2p, Mg 2p and O 1s) from its own site in the perfect crystal, or for one of the defect's own atoms from its reference", "rows": ["F1 0.189 0.798 -0.665 -0.81 -0.49", "Mg2 -0.189 -0.798 0.665 +1.69 +0.73", "Ga3 -0.350 0.768 -2.499 +1.94 +0.62", "O4 -2.105 -0.732 0.234 -1.34 -0.63", "O5 0.236 -2.316 -0.569 -1.35 -0.70", "O6 1.749 -0.717 1.320 -1.35 -0.47", "O7 -0.328 -2.331 2.044 -1.35 -0.47", "O8 -0.337 0.852 1.979 -1.34 -0.16", "Ga9 -0.221 2.391 0.747 +2.00 +0.37", "O10 -2.066 2.285 0.251 -1.30 +0.14", "O11 -1.293 2.307 -2.589 -1.29 +0.27", "O12 1.700 2.304 1.263 -1.31 +0.08", "O13 -1.289 -0.769 -2.598 -1.29 +0.23", "Ga14 -0.167 -3.769 0.600 +2.00 -0.24", "O15 0.164 3.807 -0.518 -1.29 +0.11", "O16 2.571 2.293 -1.784 -1.30 +0.05"]}, "references": {"F_O(+1)": "One F lies on a 3-fold site of O, with 3 Ga at 1.93 to 2.18 Å. The site of O that holds F is of kind 3 of 3, which has 3 Ga at 1.84 to 1.94 Å in the perfect crystal.", "Mg_Ga(-1)": "One Mg lies on a 6-fold site of Ga, with 6 O at 1.99 to 2.14 Å. The site of Ga that holds Mg is of kind 2 of 2, which has 6 O at 1.94 to 2.07 Å in the perfect crystal."}, "primitive_cell_Å": ["0.0000 3.0398 0.0000", "-1.3888 0.0000 5.6410", "6.1283 -1.5199 0.0022"], "supercell_matrix": [[-2, -2, -1], [-4, 1, 0], [1, -1, -2]], "nearest_image_Å": 12.6}, "run_times": ["r²SCAN relaxation in VASP, with core levels and a triplet's single point, 3 runs (170 atoms): 1,424 to 1,881 s each on 16 vCPUs (AMD EPYC, Intel Xeon).", "r²SCAN relaxation of the perfect cell in VASP, with core levels (170 atoms): 1,010 s on 16 vCPUs (AMD EPYC).", "r²SCAN single point in VASP, and its Bader charges in critic2, 4 runs (170 atoms): 459 to 828 s each on 16 vCPUs (AMD EPYC, Intel Xeon).", "r²SCAN single points without a core hole and with each, in VASP, from a semilocal warm-up, 4 runs (170 atoms): 901 to 2,310 s each on 16 vCPUs (AMD EPYC).", "HSE06 single point without a core hole, in VASP, from a semilocal warm-up, 4 runs (170 atoms): 2,408 to 3,511 s each on 16 vCPUs (AMD EPYC, Intel Xeon).", "HSE06 single point with a core hole, in VASP, from a semilocal warm-up, 8 runs (170 atoms): 2,248 to 3,649 s each on 16 vCPUs (AMD EPYC, Intel Xeon).", "PBEsol single points without a core hole and with each, in VASP, from a semilocal warm-up, 4 runs (170 atoms): 577 to 2,123 s each on 16 vCPUs (AMD EPYC).", "PBEsol single point without a core hole, in VASP, from a semilocal warm-up (170 atoms): 371 s on 16 vCPUs (AMD EPYC)."]}